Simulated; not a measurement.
{"formula": "MgScGaO4", "space_group": "Imma", "property": "spin–orbit splittings at the band edges", "method": {"name": "r²SCAN with spin–orbit coupling", "program": "dft", "known_error": "In our tests on 11 semiconductors with no atom heavier than tellurium, r²SCAN's split-off energies were typically 5% under the measured ones (in Carrier and Wei, arXiv:cond-mat/0403409), while its gaps are usually too narrow, and its spin splittings have had only one test against measurement (Sakano et al., arXiv:1205.3005)."}, "notes": ["The bands, and so the gap, were made self-consistent with spin–orbit coupling, with no atom moved.", "The crystal has an inversion, which with time reversal keeps every level twofold, so no band's spins are split.", "The remaining notes are on the crystal's structure and ground state.", "The gap in r²SCAN is typically 20 to 30% too narrow, by our tests."], "values": {"r²SCAN_gap_without_the_coupling_eV": 3.63, "r²SCAN_gap_with_the_coupling_eV": 3.63, "valence_top_at": "Γ", "conduction_bottom_at": "Γ", "valence_spin_splitting_meV": 0, "valence_spin_splitting_coefficient_α_eV_Å": 0, "conduction_spin_splitting_meV": 0, "conduction_spin_splitting_coefficient_α_eV_Å": 0}, "structure": {"cell": {"a": 5.943, "b": 6.068, "c": 8.454}, "sites": [["Mg", "4c", 0.25, 0.25, 0.25], ["Sc", "4a", 0, 0, 0], ["Ga", "4e", 0, 0.25, 0.6293], ["O", "8h", 0, 0.007, 0.2468], ["O", "8i", 0.2435, 0.25, 0.0031]], "relaxed_in": "r²SCAN", "starting_structure": "a calculated one from the Alexandria database"}, "ground_state": {"method": "r²SCAN", "program": "dft", "energy_above_hull_meV_per_atom": 36, "magnetic_order": "none"}, "notes_on_the_results": {"notes": ["Without the coupling, neither edge is a threefold level that lies clear of the other bands, so no split-off energy is given."]}, "run_times": {"this_property": ["r²SCAN+SOC single point with band energies (14 atoms, 4×4×4 k-mesh, with a search for the band edges over many further k-points): 10 s on 16 vCPUs (AMD EPYC)."]}}